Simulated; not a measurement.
{"formula": "La12Cu5Sn", "space_group": "Immm", "property": "plasma frequency and Fermi velocity", "method": {"name": "r²SCAN", "program": "The DFT code and BoltzTraP2 26.3.1", "known_error": "In our tests on 28 metals, its plasma frequencies missed the measured ones by 13% in the median and were mostly too high, most of all in the magnets Fe and FeSn, at 1.7 and 2.6 times the measured."}, "notes": ["BoltzTraP2 interpolated the bands from 1245 irreducible k-points. The sums over the Fermi surface are at 300 K, without spin–orbit coupling. The plasma frequency is Drude's, unscreened. All electrons are taken to have one mean free path λ, which isn't calculated. Correlations that make electrons heavier are left out."], "values": {"plasma_frequency_eV": 1.83, "rms_fermi_velocity_1e5_m_per_s": 2.02, "resistivity_times_mean_free_path_1e-16_ohm_m2": 32.3, "lowest_plasma_frequency_eV": 1.77, "highest_plasma_frequency_eV": 1.91, "resistivity_times_mean_free_path_along_best_axis_1e-16_ohm_m2": 31.3, "resistivity_times_mean_free_path_along_worst_axis_1e-16_ohm_m2": 33.7}, "structure": {"cell": {"a": 9.371, "b": 10.199, "c": 11.252}, "sites": [["La", "8l", 0, 0.1884, 0.214], ["La", "8m", 0.3044, 0, 0.3233], ["La", "8n", 0.2917, 0.1821, 0], ["Cu", "2a", 0, 0, 0], ["Cu", "4g", 0, 0.3623, 0], ["Cu", "4j", 0.5, 0, 0.1153], ["Sn", "2c", 0.5, 0.5, 0]], "relaxed_in": "r²SCAN", "starting_structure": "a calculated one from the Alexandria database"}, "ground_state": {"method": "r²SCAN", "program": "dft", "energy_above_hull_meV_per_atom": 33, "magnetic_order": "none"}, "notes_on_the_results": {"notes": ["The plasma frequency is 1.91 eV along a, 1.82 along b and 1.77 along c, with a root mean square of 1.83. On their own k-mesh, these sums have 0.94 states per eV and atom at the Fermi level.", "The resistivity times λ is 31.3 × 10⁻¹⁶ Ω m² along a, 32.0 along b and 33.7 along c, with a harmonic mean of 32.3."]}, "run_times": {"this_property": ["r²SCAN single point with band energies, 10 runs (18 atoms, 96 k-points): from 21 s (bands at 30 k-points) to 5.0 min (bands at 622 k-points) on 16 vCPUs, summing to 19 min.", "BoltzTraP2, band interpolation and Boltzmann transport, 5 runs (18 atoms): from 4 s (15 bands, 30 irreducible k-points) to 19 s (16 bands, 1,245 irreducible k-points) on 4 vCPUs (AMD EPYC), summing to 40 s.", "Together these used 5.0 vCPU-hours."]}}